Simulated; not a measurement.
{"formula": "SrPd5P2", "space_group": "Immm", "property": "optical response and colour of a metal", "method": {"name": "r²SCAN", "program": "dft", "known_error": "In our tests on 21 metals, its reflectance near 633 nm missed the measured one by 4 percentage points in the median, but by 19 to 28 in copper, TiN and AuAl₂, and in an earlier test by 38 in VN."}, "notes": ["The spectrum is that of independent particles, without local fields or spin–orbit coupling. The free electrons' damping isn't calculated, but taken as 0.1 eV. The transitions between bands are smeared by 0.1 eV, and their lifetimes, which would smooth peaks and dips, are left out.", "A reflectance is a flat surface's at normal incidence, and the colour is that of its mirror reflection in daylight. They and ε are means over polarisations. The film is free-standing and has that mean ε, and the sunlight is AM1.5G. The sphere is far smaller than the wavelength, and a value for a range is a mean over photon energy.", "The lowest plasmon is taken as the first energy at which ε₁ rises through zero with an ε₂ under 2, or under 5 if that zero is sharp. The strongest peak of energy loss can lie far higher. Over 8 eV ε₁ often grazes zero, so the plasmon can be many eV wide, and another zero could have counted. Its energy hasn't been tested against measurement."], "values": {"unscreened_plasma_energy_of_free_electrons_eV": 3.46, "least_unscreened_plasma_energy_over_polarisations_eV": 2.87, "polarisation_of_plasmon_and_onset": "along b", "lowest_plasmon_eV": 14.9, "interband_onset_eV": null, "reflectance_percent": {"450 nm": 43, "550 nm": 47, "633 nm": 45, "650 nm": 45}, "permittivity_at_633_nm": {"ε1": 0.99, "ε2": 13}, "interband_ε2": {"0.5 eV": 64, "0.75 eV": 37, "1 eV": 21, "1.25 eV": 15, "1.5 eV": 13, "2 eV": 13, "3 eV": 9.2, "5 eV": 5.0}, "colour_CIELAB": {"L*": 74, "a*": -2, "b*": 4, "C*": 4}, "sunlight_absorbed_by_an_opaque_piece_percent": 46, "daylight_through_a_10_nm_film_percent": 34, "width_of_hyperbolic_range_eV": 0.0, "absorption_of_a_small_sphere_in_water_um2_per_um3": {"400 to 700 nm": 21, "700 to 1350 nm": 8.2}, "mean_interband_ε2_from_800_to_2500_nm": 27}, "structure": {"cell": {"a": 4.119, "b": 6.944, "c": 9.544}, "sites": [["Sr", "2a", 0, 0, 0], ["Pd", "2d", 0.5, 0, 0.5], ["Pd", "8l", 0, 0.196, 0.3414], ["P", "4j", 0.5, 0, 0.2585]], "relaxed_in": "r²SCAN", "starting_structure": "a calculated one from the Open Quantum Materials Database"}, "ground_state": {"method": "r²SCAN", "program": "dft", "energy_above_hull_meV_per_atom": 41, "magnetic_order": "none"}, "notes_on_the_results": {"notes": ["The DFT code found the electrons' ground state again for the spectrum, with its own PAW datasets, at the structure that an earlier build had relaxed. The spectrum's ε₁ includes, at each photon energy, the part from the empty bands above those that are summed, and from the atoms' cores where their datasets allow that.", "The free electrons' plasma energy is 3.46 eV (3.2 along a, 4.2 along b and 2.9 along c). The plasmon is given for light polarised along b, where the crystal conducts best. That polarisation's ε₁ first rises through zero at 2.89 eV, but with an ε₂ of 9.0 that is too damped to count as a plasmon. The lowest zero that is sharp, or has little loss, is the plasmon at 14.90 eV.", "For light polarised along b, the ε₂ of the transitions between bands is already over 1 at 0.3 eV, the lowest energy that is looked at, so no onset is given. A clear window, in which it stays under 1 just above the plasmon, is looked for only where the plasmon lies under 5 eV.", "At 633 nm, by axis, ε is 3.5 + 11i along a, −1.8 + 13i along b and 1.2 + 14i along c. Depending on the polarisation, it reflects 40% along a, 50% along b and 47% along c, a contrast of 10 points.", "The absorption of a small sphere of it in water has no strong, clear peak between 0.5 and 5 eV, but rises to 56 μm² per μm³ by 5 eV. The sphere's plasmon needs ε₁ near −3.5 and a small ε₂.", "From 1.25 eV to 4.57 eV, ε₁ is negative for one polarisation and positive for another, and that is the widest of several such stretches. But to count as hyperbolic it has to be larger in size than ε₂ in both, and no such range is 0.05 eV wide. Within that stretch it comes nearest at 2.51 eV, where ε is 2.9 + 11i along a, −2.7 + 9.9i along b and −0.23 + 11i along c."]}, "run_times": {"this_property": ["r²SCAN single point with independent-particle optics (8 atoms, 540 k-points, 72 empty bands, k·p interpolation between 270 of the k-points): 2.3 min on 16 vCPUs (Intel Xeon)."]}}